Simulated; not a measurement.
{"formula": "Sr2CaSi6", "space_group": "P6/mmm", "property": "Bader charges", "method": {"name": "r²SCAN, with Bader's analysis of the density", "program": "our DFT code", "known_error": "In our tests on over 100 crystals, our DFT code's and VASP's mean charges of an element differed by 0.01 e in the median, and by about 0.3 e at most, in perchlorates, where our DFT code's match a calculation with all the electrons."}, "notes": ["A Bader charge is not an oxidation state: in a salt it's usually smaller, and in an alloy it also counts how the atoms share the space.", "Our own script averages the atoms' charges, and gives any maximum of the density on a bond between two like atoms of a non-metal or metalloid to those atoms.", "Electrons between the atoms, as in an electride, count as an atom's unless the density has a maximum there."], "structure": {"cell": {"a": 7.068, "c": 4.562}, "sites": [["Sr", "2c", "1/3", "2/3", 0], ["Ca", "1a", 0, 0, 0], ["Si", "6k", 0.3318, 0, 0.5]], "relaxed_in": "r²SCAN", "starting_structure": "a calculated one from the Alexandria database"}, "values": {"mean_charges_e": {"Sr": 1.3, "Ca": 1.37, "Si": -0.66}, "mean_basin_volumes_Å3": {"Sr": 18.8, "Ca": 14.8, "Si": 24.2}}, "ground_state": {"method": "r²SCAN", "program": "our DFT code", "energy_above_hull_meV_per_atom": 84, "magnetic_order": "none"}, "run_times": {"this_property": ["Our DFT code, r²SCAN single point with Bader charges (9 atoms, 539 k-points): 15 s on 4 vCPUs (AMD EPYC)."]}}